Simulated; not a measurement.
{"formula": "BaHf4S8", "space_group": "R-3m", "property": "surface energy and work function", "of": {"face": "(0 0 0 1)", "terminations": ["4 S, with 4 Hf at 1.48 Å beneath it as cut", "Ba, with 4 S at 2.28 Å beneath it as cut"]}, "method": {"name": "r²SCAN+rVV10 on a slab", "program": "dft", "known_error": "In our r²SCAN tests, work functions were 0.2 eV too low on average and up to 0.7 (37 faces of 16 crystals), and five elements' mean surface energies within 21% of measurement; compounds' are untested."}, "notes": ["The surface stress is rough: in our test on one face of a metal, it went from 0.8 to 1.9 N/m with the mesh and the thickness.", "The cut breaks 6.7 Ba–S (3.09 Å) bonds per nm², for the two new faces together.", "The slab's two sides differ, so its energy and stress are their means, and any pair of numbers is in the order of the terminations.", "The slab is bare and stoichiometric. A learned potential (PET-OMat) chose its cut and starting positions, from which r²SCAN+rVV10 relaxed it, with its middle held. A reconstruction may have been missed, and no other thickness was tried.", "The values leave out spin–orbit coupling."], "caution": "Some of these results are doubtful; see the notes after them.", "structure": {"cell": {"a": 7.202, "c": 22.577}, "sites": [["Ba", "3a", 0, 0, 0], ["Hf", "3b", 0, 0, 0.5], ["Hf", "9d", 0.5, 0, 0.5], ["S", "6c", 0, 0, 0.2316], ["S", "18h", 0.1649, 0.8351, 0.566]], "relaxed_in": "r²SCAN+rVV10", "starting_structure": "a calculated one from the Alexandria database", "slab": {"atoms": 26, "thickness_A": 15.1, "surface_cell": {"a": 7.2, "b": 7.2, "gamma": 120.0}}}, "values": {"mean_surface_energy_J_per_m2": 0.5, "work_function_eV": [5.04, 1.95], "mean_tensile_surface_stress_averaged_over_directions_N_per_m": -0.1, "outer_atoms_move_out_from_slab_middle_A": [{"S": -0.01}, {"Ba": -0.33}]}, "ground_state": {"method": "r²SCAN+rVV10", "program": "dft", "energy_above_hull_meV_per_atom": 12, "magnetic_order": "none"}, "notes_on_the_results": {"notes": ["Those differ slightly, which adds to the error of any difference between the runs, and can by itself fail a check.", "Another cut of this face gives 0.44 J/m²."]}, "run_times": {"this_property": ["The learned potential PET-OMat, first guess at the structure, which DFT may not use (13 atoms): 10 s on 4 vCPUs (AMD EPYC).", "The learned potential PET-OMat, screening and relaxations of candidate slabs, 3 runs (at most 112 atoms): from 64 s (1 face) to 5.3 min (13 faces) on 16 vCPUs, summing to 7.5 min.", "r²SCAN+rVV10 relaxation in a fixed cell (26 atoms, 25 k-points, cell with vacuum, 4 steps): 3.0 min on 16 vCPUs (Intel Xeon).", "r²SCAN+rVV10 single point (26 atoms, 64 k-points, cell with vacuum): 78 s on 16 vCPUs (Intel Xeon).", "r²SCAN+rVV10 single point, 7 runs: from 40 s (13 atoms, 576 k-points) to 3.1 min (52 atoms, 40 k-points, cell with vacuum) on 16 vCPUs (Intel Xeon), summing to 12 min.", "r²SCAN+rVV10 relaxation in a fixed cell, 3 runs (cell with vacuum): from 69 s (26 atoms, 25 k-points, 7 steps) to 3.3 min (26 atoms, 25 k-points, 9 steps) on 16 vCPUs (Intel Xeon), summing to 7.1 min.", "Together these used 8.4 vCPU-hours.", "These runs were for 4 cuts of its faces together."]}}